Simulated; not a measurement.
{"step": "C2H4* → CH2CH* + H*", "face": "CoSi₂(111)", "about": "Part of a network of reactions for the thermal atomic layer deposition of CoSi2 on itself. The slab was cut from the crystal at rev-vdW-DF2's lattice (a = 5.349 Å), and is 10.7 Å thick, with its lowest 50% of atoms held and Si outermost. In rev-vdW-DF2 it had the lowest surface energy of 18 endings of 9 low-index faces that aren't polar, each in its smallest cell, at chemical potentials midway between those of the film's equilibria with its two neighbouring solids. In rev-vdW-DF2's tests of this slab with Cl, CO and an adatom, a finer k-mesh than the energies' moved an energy of adsorption by up to 0.02 eV (1.6%), a wider cell (where the site was the same) by 0.01 eV (1.2%), and more held layers by 0.09 eV (7.5%), where the percentages are of those energies' mean size.", "method": "Plane-wave PAW DFT in our DFT code. rev-vdW-DF2 made the structures and vibrations, from starts that learned potentials proposed, and r²SCAN+rVV10, optB88-vdW and RPBE are single points on those structures. optB88-vdW is close kin to rev-vdW-DF2, so their agreement shows little, and RPBE has no dispersion, so it binds large fragments too weakly. A star marks what is adsorbed. Each fragment is alone in its cell on a clean face, where a film that grows is crowded and rough. Energies are electronic, with no zero-point energy unless they say so. The slab is Co36Si72, with its lowest 54 atoms held, in a cell of 1.12 nm² by 27.5 Å, with a dipole correction. Its k-mesh is 2×2 shifted for structures and 3×3 shifted for energies, which are extrapolated from a Gaussian smearing of 0.2 eV. Each energy had a search for lower electronic states. rev-vdW-DF2's also tested for a magnet, and the other methods have spin only where it found one. Wavenumbers are with the slab held still, so by the reduced mass the stretch of a bond to one of its atoms is too low, by up to about half where that atom is much the lighter. Reactants and products are each at their lowest found, and apart, from runs that aren't among those timed here. Free molecules and solids were relaxed in rev-vdW-DF2 too, in cells and meshes of their own, and each method has one cutoff for them and the slab. Atoms count as bonded within 1.22 times the sum of their covalent radii plus 0.1 Å, and hollows of different stacking aren't told apart.", "search": "The learned potential PET-MAD began 18 scans and 40 guesses with the bonds half made, and refined the lowest, which it also tried at 24 other places. Another learned potential climbed from 32 copies of the lowest tops. DFT tried 3 of the lowest paths, and a lower one may exist. Moves between sites and conformers are taken to be faster than the step. One calculator jumped between all these structures, which is the likely cause of any warning on its trajectory's energy.", "known_errors": ["Against 15 barriers of small molecules on Ru, Rh, Ir and NiAl, derived from measurements (three are those of functionals that match molecular beams, one of them RPBE), the mean absolute error was 0.41 eV (46% of the mean size) in rev-vdW-DF2, 0.50 (55%) in r²SCAN+rVV10, 0.35 (39%) in optB88-vdW and 0.16 (18%) in RPBE. On average rev-vdW-DF2 put the 7 from the gas 0.56 eV (77%) too low, the 5 splittings on the surface 0.29 eV (31%) too low and the 3 recombinations 0.28 eV (22%) too high. In rev-vdW-DF2, 29 differences between them of over 0.2 eV (0.87 on average) were 58% off, and 86% had the right sign. So rev-vdW-DF2 missed our pass mark (0.2 eV and 25%, with differences under 50% off and 85% right in sign). RPBE met it. Trends between faces are barely tested. No measured case had a halogen, a precursor or a large ligand, or was on Mo or a silicide.", "A random 162 steps were searched again on PET-MAD alone, about three times as hard and from another seed. In rev-vdW-DF2 its top was over 0.1 eV lower (about 14% of a typical barrier) in 24, and that much higher in 11. Only 10 of the lower ones were converged saddles that lead to the products, and those were at most 0.5 eV lower.", "As a test of the program alone, VASP made r²SCAN+rVV10 single points on the same structures for 1099 steps of smaller fragments without spin. Its barriers differed from our DFT code's by a mean 0.004 eV (0.6% of their mean size), and by at most 0.03."], "outcome": "The top is a saddle that was converged on DFT's forces, with a negative curvature along its mode. DFT relaxations from its two sides gave the structures before and after it. Those could stop at 0.05 eV/Å, so either may be a shelf and no true minimum.", "top_above_the_reactants_eV": {"rev-vdW-DF2": 0.89, "r²SCAN+rVV10": 0.92, "optB88-vdW": 0.92, "RPBE": 0.95, "range": "0.06 eV, 7% of their mean size (0.03 eV without RPBE)"}, "top_above_the_free_molecule_eV": {"rev-vdW-DF2": 0.13, "r²SCAN+rVV10": -0.17, "optB88-vdW": 0.3, "RPBE": 0.84, "range": "1.01 eV, 281% of their mean size (0.47 eV without RPBE)", "signs": "differ"}, "reaction_energy_eV": {"rev-vdW-DF2": -0.22, "r²SCAN+rVV10": -0.29, "optB88-vdW": -0.2, "RPBE": -0.14, "range": "0.15 eV, 71% of their mean size (0.09 eV without RPBE)", "signs": "agree"}, "rates": {"about": "By transition-state theory, at kT/h over the highest in free energy of the top and the two sides, with no tunnelling, diffusion or count of equivalent paths. Where two fragments meet, a constant is per site, and is to be multiplied by both coverages. The adsorbate's atoms vibrate harmonically on a rigid slab, with imaginary modes and those under 50 cm⁻¹ raised to that, which understates the entropy of what is loosely bound.", "°C": [200, 300, 400], "forward": {"rev-vdW-DF2_zero_point_change_to_the_top_eV": -0.14, "rev-vdW-DF2_prefactor_over_the_top_at_300_°C_per_s": "4.2e+12", "log10_rate_constant_per_s": {"rev-vdW-DF2": [4.5, 5.9, 7.0], "r²SCAN+rVV10": [4.3, 5.8, 6.8], "optB88-vdW": [4.2, 5.7, 6.8], "RPBE": [4.0, 5.5, 6.6], "range": [0.5, 0.4, 0.4], "range_without_RPBE": [0.3, 0.2, 0.2]}}, "backward": {"rev-vdW-DF2_zero_point_change_to_the_top_eV": -0.03, "rev-vdW-DF2_prefactor_over_the_top_at_300_°C_per_s": "8.1e+12", "log10_rate_constant_per_s": {"rev-vdW-DF2": [1.4, 3.4, 4.9], "r²SCAN+rVV10": [0.4, 2.6, 4.1], "optB88-vdW": [1.2, 3.3, 4.8], "RPBE": [1.6, 3.6, 5.1], "range": [1.2, 1.0, 1.0], "range_without_RPBE": [1.0, 0.8, 0.8]}}, "from_the_gas": {"about": "Of an ideal gas that is trapped at every collision, and then either leaves or takes this step, on 15 sites a nm².", "collisions_per_site_and_s_at_10_Pa": [15000.0, 14000.0, 13000.0], "log10_chance_per_collision": {"rev-vdW-DF2": [-4.9, -4.7, -4.6], "r²SCAN+rVV10": [-1.7, -2.1, -2.3], "optB88-vdW": [-6.7, -6.2, -5.8], "RPBE": [-12.5, -11.0, -9.9], "range": [10.8, 8.9, 7.6], "range_without_RPBE": [5.0, 4.1, 3.5]}}}, "in_rev-vdW-DF2": {"apart": {"C2H4*": "C to 1 Co and 1 Si (×2)", "CH2CH*": "C to 1 Co and 1 Si (×2)", "H*": "H to 1 Co and 1 Si"}, "along_the_path": {"before": {"eV_against_the_top_on_the_structures_mesh": -0.88, "parting_C1–H2_Å": 1.1, "bonded": "C to 1 Co and 1 Si (×2)"}, "top": {"eV_against_the_top_on_the_structures_mesh": 0.0, "parting_C1–H2_Å": 1.48, "bonded": "C to 1 Co and 1 Si (×2); H to 1 Co and 1 Si"}, "after": {"eV_against_the_top_on_the_structures_mesh": -0.39, "parting_C1–H2_Å": 2.33, "bonded": "C to 1 Co and 1 Si; H to 1 Co and 1 Si; C to 1 Co"}}, "at_the_top": {"bonds_to_the_slab_Å": {"C1–Si(s)": [1.88], "C1–Co(s)": [2.02], "H2–Co(s)": [1.6], "H2–Si(s)": [1.81], "C4–Si(s)": [2.15], "C4–Co(s)": [2.24]}, "own_bonds_Å": {"C1–H3": 1.1, "C1–C4": 1.49, "C4–H5": 1.1, "C4–H6": 1.1}, "bader_charge_e": -1.16, "bader_charges_e": {"C1": -0.79, "H2": -0.15, "H3": 0.07, "C4": -0.4, "H5": 0.05, "H6": 0.06}, "work_function_eV": {"clean": 5.15, "with_it": 4.59}, "d_band_centre_of_the_bonded_atoms_when_clean_eV": -1.26, "largest_move_of_a_slab_atom_Å": 0.35, "wavenumbers_cm-1": "713i 170 223 344 436 580 682 786 955 982 1050 1103 1157 1375 1558 2932 2967 3019", "structure_Å": "C1 0.00 0.00 1.42; H2 -0.99 -0.97 0.90; H3 -0.75 0.08 2.22; C4 1.14 -0.93 1.60; H5 0.98 -1.70 2.37; H6 2.10 -0.41 1.71; Co(s) 0.02 -0.99 -0.34; Si(s) 0.09 1.39 0.15; Si(s) -1.98 -2.20 0.02; Si(s) 2.03 -2.10 0.02"}}, "notes": ["No barrier was sought between the gas and its adsorbed state."], "run_times": ["a search for a fragment's poses with the learned potential PET-MAD (114 atoms): 171 s on 16 vCPUs (AMD EPYC).", "a search for a step's saddles with the learned potential PET-MAD (114 atoms): 1,481 s on 16 vCPUs (AMD EPYC).", "rev-vdW-DF2 search for a saddle and its ends in our DFT code, with the learned potential PET-MAD choosing the steps (114 atoms): 1,321 s on 16 vCPUs (AMD EPYC).", "rev-vdW-DF2 relaxation of a slab in our DFT code (108 atoms): 32 s on 16 vCPUs (AMD EPYC).", "rev-vdW-DF2 single point on a slab in our DFT code, with a search for lower electronic states, 3 runs (108 to 114 atoms): 19 to 427 s each on 16 vCPUs (AMD EPYC).", "r²SCAN+rVV10 single point on a slab in our DFT code, with a search for lower electronic states, 2 runs (108 to 114 atoms): 115 to 201 s each on 16 vCPUs (AMD EPYC).", "optB88-vdW single point on a slab in our DFT code, with a search for lower electronic states, 2 runs (108 to 114 atoms): 45 to 83 s each on 16 vCPUs (AMD EPYC).", "RPBE single point on a slab in our DFT code, with a search for lower electronic states, 2 runs (108 to 114 atoms): 34 to 77 s each on 16 vCPUs (AMD EPYC).", "searches for saddles and their ends with a learned potential, and not DFT (114 atoms): 19 s on one shared H100.", "rev-vdW-DF2 force constants of an adsorbate by finite differences in our DFT code (114 atoms): 764 s on 16 vCPUs (AMD EPYC)."]}